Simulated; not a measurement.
{"formula": "LaCoAl5", "space_group": "P4/mmm", "property": "optical response and colour of a metal", "method": {"name": "r²SCAN", "program": "dft", "known_error": "In our tests on 21 metals, its reflectance near 633 nm missed the measured one by 4 percentage points in the median, but by 19 to 28 in copper, TiN and AuAl₂, and in an earlier test by 38 in VN."}, "notes": ["The spectrum is that of independent particles, without local fields or spin–orbit coupling. The free electrons' damping isn't calculated, but taken as 0.1 eV. The transitions between bands are smeared by 0.1 eV, and their lifetimes, which would smooth peaks and dips, are left out.", "A reflectance is a flat surface's at normal incidence, and the colour is that of its mirror reflection in daylight. They and ε are means over polarisations. The film is free-standing and has that mean ε, and the sunlight is AM1.5G. The sphere is far smaller than the wavelength, and a value for a range is a mean over photon energy. The dip is the lowest clear local minimum from 390 to 750 nm, and its place is only rough.", "r²SCAN misplaces the f levels of La, so the transitions from or to them are unreliable.", "The lowest plasmon is taken as the first energy at which ε₁ rises through zero with an ε₂ under 2, or under 5 if that zero is sharp. The strongest peak of energy loss can lie far higher. Over 8 eV ε₁ often grazes zero, so the plasmon can be many eV wide, and another zero could have counted. Its energy hasn't been tested against measurement.", "The remaining notes are on the crystal's structure and ground state.", "r²SCAN puts the magnetic metals Cr, Fe and Co too low in energy beside many of their compounds, so one that has been made can seem unstable, most of all where that element is among its competing phases."], "structure": {"cell": {"a": 4.279, "c": 7.056}, "sites": [["La", "1a", 0, 0, 0], ["Co", "1b", 0, 0, 0.5], ["Al", "1c", 0.5, 0.5, 0], ["Al", "4i", 0, 0.5, 0.3187]], "relaxed_in": "r²SCAN", "starting_structure": "a calculated one from the Alexandria database"}, "values": {"unscreened_plasma_energy_of_free_electrons_eV": 4.35, "least_unscreened_plasma_energy_over_polarisations_eV": 2.47, "polarisation_of_plasmon_and_onset": "across c", "lowest_plasmon_eV": 14.95, "interband_onset_eV": null, "reflectance_percent": {"450 nm": 57, "550 nm": 52, "633 nm": 47, "650 nm": 46}, "permittivity_at_633_nm": {"ε1": 9.7, "ε2": 18}, "dip_in_reflectance": {"wavelength_nm": 660, "reflectance_percent": 46}, "interband_ε2": {"0.5 eV": 21, "0.75 eV": 24, "1 eV": 24, "1.25 eV": 25, "1.5 eV": 20, "2 eV": 19, "3 eV": 20, "5 eV": 7.2}, "colour_CIELAB": {"L*": 77, "a*": -3, "b*": -5, "C*": 6}, "sunlight_absorbed_by_an_opaque_piece_percent": 45, "daylight_through_a_10_nm_film_percent": 19, "width_of_hyperbolic_range_eV": 0.0, "absorption_of_a_small_sphere_in_water_um2_per_um3": {"400 to 700 nm": 11, "700 to 1350 nm": 6.0}, "mean_interband_ε2_from_800_to_2500_nm": 23}, "ground_state": {"method": "r²SCAN", "program": "dft", "energy_above_hull_meV_per_atom": 120, "magnetic_order": "none"}, "notes_on_the_results": {"notes": ["The free electrons' plasma energy is 4.35 eV (5.0 across c and 2.5 along c). The plasmon is given for light polarised across c, where the crystal conducts best. That polarisation's ε₁ first rises through zero at 1.50 eV, but with an ε₂ of 18 that is too damped to count as a plasmon. The lowest zero that is sharp, or has little loss, is the plasmon at 14.95 eV.", "Up to 8 eV, the mean ε₂ of the transitions between bands has local peaks of 26 at 1.2 eV, 27 at 2.5 eV and 9.8 at 5.4 eV. For light polarised across c, the ε₂ of the transitions between bands is already over 1 at 0.3 eV, the lowest energy that is looked at, so no onset is given. A clear window, in which it stays under 1 just above the plasmon, is looked for only where the plasmon lies under 5 eV.", "At 633 nm, depending on the polarisation, it reflects 43% across c and 53% along c, a contrast of 10 points.", "Between 0.5 and 5 eV, a small sphere of it in water absorbs with its most prominent peak at 4.96 eV, where its cross-section for each volume is 71 μm² per μm³ and ε is −1.6 + 5.8i for the polarisation that absorbs most. The sphere's plasmon needs ε₁ near −3.5 and a small ε₂.", "From 0.35 eV to 1.49 eV, ε₁ is negative for one polarisation and positive for another, and that is the widest of several such stretches. But to count as hyperbolic it has to be larger in size than ε₂ in both, and no such range is 0.05 eV wide. Within that stretch it comes nearest at 0.70 eV, where ε is −25 + 29i across c and 25 + 29i along c."]}, "run_times": {"this_property": ["r²SCAN single point with independent-particle optics (7 atoms, 432 k-points, 79 bands, k·p interpolation between the k-points): 86 s on 4 vCPUs (Intel Xeon)."]}}